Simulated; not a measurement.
{"formula": "LaBiO3", "space_group": "R-3", "property": "band gap under pressure", "method": {"name": "r²SCAN, from cells of slightly less and more volume with the shape and atoms relaxed, at 0 K", "program": "dft", "known_error": "In our tests of r²SCAN on nine mostly stiff crystals without moments, the gap's dE/d ln V was on average 1.0 eV from the measured one and its dE/dP 7 meV per GPa, though a soft crystal's error per GPa can be many times that."}, "notes": ["The slopes leave out spin–orbit coupling, which can change them.", "The remaining notes are on the crystal's structure and ground state.", "With spin–orbit coupling a gap in r²SCAN is usually too narrow, so it needn't be nearer the real one than the gap without."], "caution": "Some of these results are doubtful; see the notes after them.", "values": {"gap_slope_with_pressure_meV_per_GPa": null, "gap_slope_with_log_volume_eV": null, "least_direct_gap_slope_with_log_volume_eV": null, "hydrostatic_bulk_modulus_GPa": 46.1}, "structure": {"cell": {"a": 6.328, "c": 14.963}, "sites": [["La", "6c", 0, 0, 0.1304], ["Bi", "6c", 0, 0, 0.3525], ["O", "18f", 0.0354, 0.2782, 0.7429]], "relaxed_in": "r²SCAN", "starting_structure": "a calculated one from the Alexandria database"}, "ground_state": {"method": "r²SCAN", "program": "dft", "energy_above_hull_meV_per_atom": 84, "band_gap_eV": 3.33, "band_gap_with_spin_orbit_eV": 3.16, "magnetic_order": "none"}, "notes_on_the_results": {"notes": ["With 2% less and more volume (steps of 0.02 in ln V), and the shape and atoms relaxed, the pressure changes by +1.01 and −0.84 GPa, which is a bulk modulus of 46.1 GPa. Each 1% of volume changes a by 0.15% and c by 0.70%.", "The r²SCAN gap changes by −71 meV when squeezed and by +84 meV when stretched. Those make no single slope. The squeezed side alone gives a dE/d ln V of 3.53 eV and the stretched side 4.22, and neither counts as a result.", "The least direct gap changes by −71 meV when squeezed and by +86 meV when stretched. Those make no single slope. The squeezed side alone gives a dE/d ln V of 3.53 eV and the stretched side 4.32, and neither counts as a result.", "The remaining notes are on the crystal's structure and ground state.", "Another structure of this formula, one built by analogy with a form of LaAsO₃, in space group P2_1/m, lies 5 meV per atom below the crystal.", "Without spin–orbit coupling, a wide gap in r²SCAN of an oxide of Bi is typically within about 10% of the measured edge of absorption."]}, "run_times": {"this_property": ["r²SCAN relaxation in a fixed cell, 5 runs (10 atoms, 6×6×6 k-mesh): from 6 s (1 step) to 14 s (6 steps) on 16 vCPUs (AMD EPYC), summing to 50 s.", "r²SCAN single point with band energies, 3 runs (10 atoms, 4×4×4 k-mesh, bands at 43 k-points): 7 to 10 s each on 4 vCPUs (AMD EPYC), summing to 27 s.", "Together these used 15 vCPU-minutes."]}}